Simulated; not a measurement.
{"formula": "Rh3CuIn2", "space_group": "P4/mmm", "property": "electric field gradients and quadrupole couplings", "method": {"name": "r²SCAN", "program": "dft", "known_error": "In our tests on 74 crystals, 83 quadrupole couplings of various elements lay typically 10% from the measured ones, and within 25% four times in five, though small ones can be far off."}, "notes": ["The gradients are for atoms at rest. Vzz is the tensor's principal value of largest size. A coupling is the size of eQVzz/h, for the isotope's tabulated quadrupole moment Q (Stone, IAEA, INDC(NDS)-0833, 2021). A site's number counts its element's sites in the structure's order.", "Spin–orbit coupling is left out, which can move the gradients at and beside In. In our tests it moved some heavy elements' by next to nothing, and Bi's in Bi₂Se₃ by over half."], "caution": "Some of these results are doubtful; see the notes after them.", "structure": {"cell": {"a": 3.157, "c": 9.139}, "sites": [["Rh", "1a", 0, 0, 0], ["Rh", "2g", 0, 0, 0.3506], ["Cu", "1d", 0.5, 0.5, 0.5], ["In", "2h", 0.5, 0.5, 0.1805]], "relaxed_in": "r²SCAN", "starting_structure": "a calculated one from the Alexandria database"}, "values": {"sites": {"Rh1": {"Vzz_1e21_V_per_m2": -0.32, "asymmetry": 0.0}, "Rh2": {"Vzz_1e21_V_per_m2": 1.62, "asymmetry": 0.0}, "Cu": {"Vzz_1e21_V_per_m2": 2.32, "asymmetry": 0.0, "Vzz_axis": "along c (towards a neighbouring In)", "isotope": "63Cu", "quadrupole_coupling_size_MHz": 12.4, "highest_NQR_line_MHz": 6.18}, "In": {"Vzz_1e21_V_per_m2": -1.13, "asymmetry": 0.0, "isotope": "115In", "quadrupole_coupling_size_MHz": 21.0, "highest_NQR_line_MHz": 3.5}}}, "ground_state": {"method": "r²SCAN", "program": "dft", "energy_above_hull_meV_per_atom": 36, "magnetic_order": "none"}, "notes_on_the_results": {"notes": ["By Löwdin's projections, Cu's d orbitals hold 9.70 electrons, and dxy + dx²−y² − (dxz + dyz)/2 − dz² is +0.04, with z along the axis of Vzz. These counts move charge from anions to cations, so they compare only between sites with like neighbours, and to about 0.03 electron. A positive imbalance makes Vzz more positive, but uneven p orbitals, which aren't counted, often outweigh it.", "At Rh1, Rh2 and In, a coarser mesh of k-points may change the gradient by up to a quarter, or by 0.04 × 10²¹ V/m² where it is small."]}, "run_times": {"this_property": ["r²SCAN single point with electric field gradients (6 atoms, 4,332 k-points): 15 s on 16 vCPUs (AMD EPYC).", "r²SCAN single point with electric field gradients (6 atoms, 1,960 k-points): 15 s on 4 vCPUs (AMD EPYC).", "r²SCAN single point (6 atoms, 968 k-points): 15 s on 4 vCPUs (AMD EPYC).", "Together these used 6.0 vCPU-minutes."]}}